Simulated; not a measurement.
{"formula": "CsSmGeSe4", "space_group": "P2_12_12_1", "property": "relaxed structure and ground state", "method": {"name": "PBE", "program": "VASP 6.6.1", "in_general": "The crystal is relaxed with density functional theory in VASP, a plane-wave PAW code, using PBE, a GGA functional, with spin. DFT starts from a learned potential's guess (PET-MAD or PET-OMat) where that lies near the starting structure, and from the starting structure too where the guess goes far. A few collinear magnetic orders are tried wherever a moment survives, and the relaxation keeps the starting symmetry unless such an order lowers it. All this is at 0 K, for perfectly ordered crystals, without zero-point energy, spin–orbit coupling, a Hubbard U or long-range dispersion forces. VASP gives the energies, forces and stresses, and our own optimiser moves the atoms and the cell, with the stress corrected for the finite cutoff.", "caveats": ["Sm's empty 4f level may really lie below the conduction band, and narrow the gap.", "Holding 4f in the core can leave false steps in formation energy against La and Lu, which keep it in the valence. We haven't measured them in PBE. A frozen 4f shell overstates the lanthanides' contraction. In our r²SCAN tests against measured cells, insulators' volumes were typically 2% too large with Pr or Nd and 1 to 2% too small with Dy to Tm, against 0.5% too large with Y, La or Lu.", "Our PAW files hold the 4f electrons of Sm in the core, as those of a trivalent ion, so its 4f moments and levels are left out unless a method treats that shell by name."]}, "notes": ["Sm is calculated as trivalent, with its 4f electrons held in the core, so their moment and levels are left out.", "Holding 4f in the core can leave false steps in formation energy against La and Lu, which keep it in the valence. We haven't measured them in PBE. A frozen 4f shell overstates the lanthanides' contraction. In our r²SCAN tests against measured cells, insulators' volumes were typically 2% too large with Pr or Nd and 1 to 2% too small with Dy to Tm, against 0.5% too large with Y, La or Lu. Sm's empty 4f level may really lie below the conduction band, and narrow the gap."], "values": {"volume_Å3_per_atom": 33.21, "density_g_per_cm3": 4.8, "formation_energy_eV_per_atom": -1.171, "band_gap_eV": 1.65, "least_direct_gap_eV": 1.65, "magnetic_order_without_4f_moments": "none"}, "structure": {"cell": {"a": 6.878, "b": 7.184, "c": 18.82}, "sites": [["Cs", "4a", -0.0205, 0.0039, 0.0318], ["Sm", "4a", 0.207, 0.5194, 0.7272], ["Ge", "4a", 0.2102, 0.0159, 0.3322], ["Se", "4a", 0.0547, 0.7452, 0.854], ["Se", "4a", 0.0631, 0.5121, 0.092], ["Se", "4a", 0.0956, 0.2582, 0.8456], ["Se", "4a", 0.0972, 0.0897, 0.2162]], "relaxed_in": "PBE", "starting_structure": "a measured one from the Crystallography Open Database", "before_relaxation": {"space_group": "P2_12_12_1", "cell": {"a": 6.707, "b": 7.067, "c": 18.334}, "sites": [["Cs", "4a", 0.007, 0.0073, 0.0307], ["Sm", "4a", 0.2068, 0.5184, 0.7265], ["Ge", "4a", 0.2108, 0.0177, 0.3356], ["Se", "4a", 0.0556, 0.7395, 0.8564], ["Se", "4a", 0.0641, 0.5145, 0.0879], ["Se", "4a", 0.0958, 0.2576, 0.8492], ["Se", "4a", 0.1034, 0.0794, 0.2161]]}}, "measured": ["Measured at 298 K: a = 6.707 Å, b = 7.067 Å and c = 18.334 Å (Martin and Dorhout, Inorganic Chemistry, 2003; COD 4310304). The relaxed volume is 7.0% larger. In the measured cell, the relaxed fractional coordinates put every atom within 0.19 Å of its measured place. One Cs atom's nearest Ge in the measured crystal lies at 4.05 Å, and in the relaxed one those two lie 4.32 Å apart. Either the calculation or the measurement may be at fault, since published coordinates are often much less sure than the cell."], "notes_on_the_results": {"notes": ["Relaxed CsSmGeSe₄: space group P2_12_12_1, 28 atoms in the primitive cell, 33.21 Å³ per atom, 4.80 g/cm³", "Neighbours: Cs has 8 Se at 3.62 to 4.04 Å [1 more Se at 4.64 Å]. Sm has 7 Se at 2.99 to 3.12 Å. Ge has 4 Se (1 at 2.36, 1 at 2.38 and 2 at 2.39 Å) [GeSe₄ tetrahedron, angles 101 to 118°]. Se1 and Se3 have 1 Ge at 2.39 Å, 2 Sm at 3.01 to 3.08 Å and 2 Cs at 3.86 to 4.04 Å. Se2 has 1 Ge at 2.36 Å, 1 Sm at 3.00 Å and 3 Cs (1 at 3.69, 1 at 3.75 and 1 at 3.87 Å). Se4 has 1 Ge at 2.38 Å, 2 Sm at 2.99 and 3.12 Å and 1 Cs at 3.62 Å. The shortest Sm–Ge distance is 3.60 Å.", "DFT ends in this structure both from the starting structure and from a learned potential's guess.", "Formation energy: −1.171 eV per atom, from bcc Cs (space group Im-3m), rhombohedral Sm (space group R-3m), Ge (space group Fd-3m) and trigonal Se (space group P3_121).", "Magnetism: no moments survive from a start with parallel spins. Sm's 4f moment is left out, since its 4f electrons are held in the core.", "Band gap (PBE): 1.65 eV, direct, at Γ."]}, "run_times": {"this_calculation": ["The learned potential PET-OMat, first guess at the structure, which DFT may not use (28 atoms): 8 s on 4 vCPUs (AMD EPYC).", "VASP, PBE single point, 3 runs (28 atoms): from 82 s (9 k-points, spin-polarised, light settings) to 4.0 min (36 k-points) on 32 vCPUs (AMD EPYC), summing to 7.3 min.", "The learned potential PET-OMat, finite-difference Hessian to precondition DFT's relaxation, 2 runs (28 atoms): 13 to 15 s each on 4 vCPUs (AMD EPYC).", "VASP, PBE relaxation, 2 runs (28 atoms, 9 k-points, 4 steps): 3.9 to 4.7 min each on 32 vCPUs (Intel Xeon).", "VASP, PBE single point with band energies (28 atoms, 12 k-points, bands at 37 k-points): 6.8 min on 32 vCPUs (AMD EPYC).", "Together these used 12 vCPU-hours."]}}